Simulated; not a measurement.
{"formula": "HfZrSi2", "space_group": "P2_1/m", "property": "plasma frequency and Fermi velocity", "method": {"name": "r²SCAN", "program": "The DFT code and BoltzTraP2 26.3.1", "known_error": "In our tests on 28 metals, its plasma frequencies missed the measured ones by 13% in the median and were mostly too high, most of all in the magnets Fe and FeSn, at 1.7 and 2.6 times the measured."}, "notes": ["BoltzTraP2 interpolated the bands from 3013 irreducible k-points. The sums over the Fermi surface are at 300 K, without spin–orbit coupling. The plasma frequency is Drude's, unscreened. All electrons are taken to have one mean free path λ, which isn't calculated. Correlations that make electrons heavier are left out."], "values": {"plasma_frequency_eV": 2.89, "rms_fermi_velocity_1e5_m_per_s": 5.22, "resistivity_times_mean_free_path_1e-16_ohm_m2": 31.9, "lowest_plasma_frequency_eV": 2.83, "highest_plasma_frequency_eV": 2.95, "resistivity_times_mean_free_path_along_best_axis_1e-16_ohm_m2": 29.5, "resistivity_times_mean_free_path_along_worst_axis_1e-16_ohm_m2": 34.9}, "structure": {"cell": {"a": 5.271, "b": 3.784, "c": 6.936, "beta": 90.24}, "sites": [["Hf", "2e", 0.1247, 0.25, 0.3252], ["Zr", "2e", 0.3739, 0.25, 0.8236], ["Si", "2e", 0.6391, 0.25, 0.458], ["Si", "2e", 0.8628, 0.25, 0.9563]], "relaxed_in": "r²SCAN", "starting_structure": "a calculated one from the Open Quantum Materials Database"}, "ground_state": {"method": "r²SCAN", "program": "dft", "energy_above_hull_meV_per_atom": 2, "magnetic_order": "none"}, "notes_on_the_results": {"notes": ["The plasma frequency is 2.95 eV along b, 2.88 at 13° from c and 2.83 at 13° from the normal to the bc plane, with a root mean square of 2.89. On their own k-mesh, these sums have 0.20 states per eV and atom at the Fermi level.", "The resistivity times λ is 29.5 × 10⁻¹⁶ Ω m² along b, 31.7 along c and 34.9 along a, with a harmonic mean of 31.9."]}, "run_times": {"this_property": ["r²SCAN single point with band energies, 8 runs (8 atoms, 320 k-points): from 6 s (bands at 155 k-points) to 35 s (bands at 1,507 k-points) on 16 vCPUs, summing to 2.4 min.", "BoltzTraP2, band interpolation and Boltzmann transport, 4 runs (8 atoms): from 4 s (4 bands, 155 irreducible k-points) to 46 s (5 bands, 3,013 irreducible k-points) on 4 vCPUs, summing to 61 s.", "Together these used 42 vCPU-minutes."]}}